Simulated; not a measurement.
{"formula": "Rb2LaYS4", "space_group": "P2/m", "property": "band gap", "method": {"name": "HSE06, without phonons or spin–orbit coupling, but for the values that name the coupling", "program": "dft", "known_error": "In our tests on 150 semiconductors to which it gave 1 to 4 eV, HSE06 missed the measured gap by 0.3 eV on average, and was up to about 1 eV too narrow in ionic ones."}, "notes": ["Coordinates of k are in the reciprocal axes of the conventional cell."], "values": {"band_gap_eV": 3.31, "gap_type": "direct", "valence_top_at": "Γ", "conduction_bottom_at": "Γ", "least_direct_gap_eV": 3.31, "band_gap_with_spin_orbit_eV": 3.28}, "structure": {"cell": {"a": 7.231, "b": 4.17, "c": 7.98, "beta": 107.51}, "sites": [["Rb", "1a", 0, 0, 0], ["Rb", "1e", 0.5, 0.5, 0], ["La", "1f", 0, 0.5, 0.5], ["Y", "1g", 0.5, 0, 0.5], ["S", "2m", 0.2449, 0, 0.6993], ["S", "2n", 0.2788, 0.5, 0.3047]], "relaxed_in": "r²SCAN+rVV10", "starting_structure": "a calculated one from the Alexandria database"}, "ground_state": {"method": "r²SCAN+rVV10", "program": "dft", "energy_above_hull_meV_per_atom": 11, "band_gap_eV": 2.73, "magnetic_order": "none"}, "notes_on_the_results": {"notes": ["The conduction bands are as low at the zone-boundary point k = (0.5, 0.5, −0.5), to within 0.01 eV.", "The gap with spin–orbit coupling is HSE06's, less the 0.03 eV that the coupling takes from the gap in r²SCAN on this structure."]}, "run_times": {"this_property": ["HSE06 single point with band energies (8 atoms, 48 k-points, bands at 6 k-points): 23 s on 16 vCPUs (Intel Xeon).", "r²SCAN single point, 2 runs (8 atoms): 9 s (48 k-points) and 11 s (168 k-points) on 4 vCPUs (Intel Xeon).", "r²SCAN single point with band energies, 2 runs (8 atoms, 48 k-points): 14 s (bands at 21 k-points) and 25 s (bands at 96 k-points) on 4 vCPUs (Intel Xeon).", "r²SCAN+SOC single point with band energies (8 atoms, 48 k-points, with a search for the band edges over many further k-points): 20 s on 16 vCPUs (Intel Xeon).", "Together these used 15 vCPU-minutes.", "Of these, the runs added for a study of the band edges with spin–orbit coupling (methods run: r²SCAN, r²SCAN+SOC) used 9.3 vCPU-minutes.", "A calculation may also rest on runs that weren't added for it."]}}